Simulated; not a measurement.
{"formula": "La2FeCuN", "space_group": "P4/mmm", "property": "Bader charges", "method": {"name": "r²SCAN, with Bader's analysis of the density", "program": "our DFT code", "known_error": "In our tests on over 100 crystals, our DFT code's and VASP's mean charges of an element differed by 0.01 e in the median, and by about 0.3 e at most, in perchlorates, where our DFT code's match a calculation with all the electrons."}, "notes": ["A Bader charge is not an oxidation state: in a salt it's usually smaller, and in an alloy it also counts how the atoms share the space.", "Our own script averages the atoms' charges, and gives any maximum of the density on a bond between two like atoms of a non-metal or metalloid to those atoms.", "Electrons between the atoms, as in an electride, count as an atom's unless the density has a maximum there.", "The remaining notes are on the crystal's structure and ground state.", "r²SCAN can give a metal moments that are too large, or that the real one lacks, and can choose the wrong order.", "r²SCAN puts the magnetic metals Cr, Fe and Co too low in energy beside many of their compounds, so this crystal's energy above the hull may be too high."], "values": {"mean_charges_e": {"La": 1.37, "Fe": 0.07, "Cu": -1.16, "N": -1.66}, "mean_basin_volumes_Å3": {"La": 22.8, "Fe": 17.6, "Cu": 25.4, "N": 12.4}}, "structure": {"cell": {"a": 5.254, "c": 3.655}, "sites": [["La", "2e", 0, 0.5, 0.5], ["Fe", "1a", 0, 0, 0], ["Cu", "1c", 0.5, 0.5, 0], ["N", "1b", 0, 0, 0.5]], "relaxed_in": "r²SCAN", "starting_structure": "a calculated one from the Alexandria database"}, "ground_state": {"method": "r²SCAN", "program": "our DFT code", "energy_above_hull_meV_per_atom": 99, "magnetic_order": "antiferromagnetic"}, "run_times": {"this_property": ["Our DFT code, r²SCAN single point with Bader charges (10 atoms, 490 k-points, spin-polarised): 15 s on 16 vCPUs (AMD EPYC)."]}}